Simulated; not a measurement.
{"formula": "Ba5MgIn2", "space_group": "I4/mcm", "property": "magnetic ground state among collinear orders", "method": {"name": "r²SCAN", "program": "dft", "known_error": "On metals with no moment on V to Ni or in an f shell in our tests, it told rightly whether a magnet has a net moment or is an antiferromagnet in 4 of 7, gave moments to 7 of 18 that have no magnetic order, and made weak magnets' moments several times too large. Its competing phases and elements may have used any of our builds. Put on one zero, their energies agreed within 0.13 meV per atom in nine of ten, but about one magnetic run in fifty ended in another state."}, "notes": ["The moments are spins alone, and a site's is that within a sphere whose radius is about 0.4 of its atom's shortest bond.", "A label such as Ba1 counts that element's sites, in the structure's order."], "caution": "Some of these results are doubtful; see the notes after them.", "values": {"magnetic_order": "antiferromagnetic", "kind_of_order_is_decided_in_this_method": false, "net_moment_μB_per_formula_unit": 0.0, "site_moments_μB": {"Ba1": [0.05, -0.05, 0.0], "Ba2": 0.0, "Mg": [0.13, -0.13], "In": [0.13, -0.13, 0.1, -0.1]}, "list_of_orders": [{"order": "parallel spins", "energy_meV_per_magnetic_atom": 0}, {"order": "spins opposed in all of the In–In pairs at 3.14 Å and half of the Mg–Mg pairs at 6.78 Å", "energy_meV_per_magnetic_atom": 1.5}, {"order": "spins opposed in all of the Mg–Mg pairs at 6.78 Å (0.4 μB on Mg)", "energy_meV_per_magnetic_atom": 3.7}]}, "structure": {"cell": {"a": 9.592, "c": 16.682}, "sites": [["Ba", "4c", 0, 0, 0], ["Ba", "16l", 0.1719, 0.6719, 0.1378], ["Mg", "4a", 0, 0, 0.25], ["In", "8h", 0.3843, 0.8843, 0]], "relaxed_in": "r²SCAN", "starting_structure": "a calculated one from the Alexandria database"}, "ground_state": {"method": "r²SCAN", "program": "dft", "energy_above_hull_meV_per_atom": 53}, "notes_on_the_results": {"notes": ["By their coarse meshes of k-points, the list's energies can be several meV off.", "The magnetic order is undecided, since the lowest states are too close to rank with confidence. One of them has a net moment of 1.7 μB per formula unit, and the values are for another. Spins are opposed in half of the In–In pairs at 3.14 Å. DFT often gives a metal weak moments that the real one lacks, so this one's may not be real.", "This is the lowest state found from 14 collinear starts. The list's distances and energies, per Mg or In atom, are from rougher runs with fewer k-points, on one structure close to the final one. The order that ends lowest has half of In–In at 3.14 Å and half of Mg–Mg at 6.78 Å opposed. With the two compared states relaxed and with the full k-points, this state lies 12.3 meV per Mg or In atom below parallel spins. The list leaves out further states, from +7.7 up.", "In its magnetic order, a distortion strains the crystal by up to 0.9% and shifts atoms by up to 0.05 Å, which is averaged out in the structure that is given."]}}